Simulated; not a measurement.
{"formula": "LaPtSn", "space_group": "P-62m", "property": "electron–phonon coupling and superconductivity", "method": {"name": "Harmonic phonons and their coupling to the electrons by linear response in PBEsol, with spin–orbit coupling, and then the isotropic Eliashberg equations, with an assumed μ* of 0.13, the conventional value (arXiv:cond-mat/9604124), which we take at the phonons' root mean square energy", "program": "dft", "known_error": "In our tests on 11 heavy superconductors it gave 0.4 to 3.4 times the measured transition temperatures, and typically 0.8 times."}, "notes": ["The mesh of phonons stands for a supercell 13 Å wide. The electrons' smearing of 0.4 eV, with which the phonons were calculated, can hide a weak charge-density wave. For the sums over the Fermi surface, the phonons and their coupling were interpolated onto a much denser mesh.", "With an eighth of the points on the mesh for the Fermi surface, λ comes out within 1%. The full mesh's density of states is within 3% of the converged one. The phonons' own mesh wasn't refined. At q = (0, 0, 0.5) and q = (0.5, 0, 0.5) in the reciprocal axes of the cell that is given, where a distortion would double the primitive cell, the phonons are merely interpolated, so an instability there could be missed.", "A transition temperature of zero means that none was found down to 0.1 K.", "It's in PBEsol since we don't run r²SCAN's linear response with spin–orbit coupling."], "caution": "Some of these results are doubtful; see the notes after them.", "structure": {"cell": {"a": 7.691, "c": 4.203}, "sites": [["La", "3f", 0.4144, 0, 0], ["Pt", "1a", 0, 0, 0], ["Pt", "2d", "1/3", "2/3", 0.5], ["Sn", "3g", 0.7522, 0, 0.5]], "relaxed_in": "r²SCAN", "starting_structure": "a calculated one from the Materials Project"}, "values": {"electron_phonon_coupling_lambda": 0.17, "lambda_by_the_element_that_moves": {"La": 0.05, "Pt": 0.08, "Sn": 0.04}, "three_lowest_branches_share_of_lambda_percent": 25, "most_strongly_coupled_share_of_the_zone_that_gives_half_of_lambda_percent": 33, "superconducting_temperature_K": 0.0, "superconducting_temperature_at_other_mu_star_K": {"0.10": 0, "0.16": 0}, "superconducting_temperature_anisotropic_K": 0.0, "sommerfeld_coefficient_with_phonon_enhancement_mJ_per_K2_per_mol_of_formula_units": 2.2, "states_of_both_spins_at_fermi_level_per_eV_per_atom": 0.27, "plasma_energy_eV": 2.0, "root_mean_square_fermi_speed_1e6_m_per_s": 0.37, "coupling_weighted_logarithmic_mean_phonon_energy_meV": 10, "coupling_weighted_root_mean_square_phonon_energy_meV": 11, "lambda_times_mean_square_phonon_energy_meV2": 22, "phonon_energy_below_which_half_of_lambda_lies_meV": 9.9, "highest_phonon_energy_meV": 22}, "ground_state": {"method": "r²SCAN", "program": "dft", "energy_above_hull_meV_per_atom": 0, "magnetic_order": "none"}, "notes_on_the_results": {"notes": ["The values aren't for the structure given, but for the one to which it relaxes again in PBEsol without spin–orbit coupling, where its volume is 3.3% smaller."]}, "run_times": {"this_property": ["PBEsol single point, 2 runs (9 atoms): 8 s (54 k-points) and 28 s (588 k-points) on 4 vCPUs (AMD EPYC).", "PBEsol relaxation (9 atoms, 225 k-points, 6 steps): 30 s on 4 vCPUs (AMD EPYC).", "PBEsol+SOC DFPT electron–phonon coupling with its ground state, Boltzmann resistivity and Eliashberg equations (9 atoms, 324 k-points, 12-point q-mesh, 6,144-point fine k- and q-mesh): 41 min on 60 vCPUs (Intel Xeon).", "Together these used 41 vCPU-hours."]}}